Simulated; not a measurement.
{"formula": "LaZn2Sn2", "space_group": "Cmcm", "property": "electric field gradients and quadrupole couplings", "method": {"name": "r²SCAN", "program": "dft", "known_error": "In our tests on 74 crystals, 83 quadrupole couplings of various elements lay typically 10% from the measured ones, and within 25% four times in five, though small ones can be far off."}, "notes": ["The gradients are for atoms at rest. Vzz is the tensor's principal value of largest size. A coupling is the size of eQVzz/h, for the isotope's tabulated quadrupole moment Q (Stone, IAEA, INDC(NDS)-0833, 2021). A site's number counts its element's sites in the structure's order.", "Spin–orbit coupling is left out, which can move the gradients at and beside Sn. In our tests it moved some heavy elements' by next to nothing, and Bi's in Bi₂Se₃ by over half."], "caution": "The crystal's structure or ground state is in some doubt; see the notes after the results.", "structure": {"cell": {"a": 4.438, "b": 23.634, "c": 4.478}, "sites": [["La", "4c", 0, 0.1394, 0.25], ["Zn", "4c", 0, 0.533, 0.25], ["Zn", "4c", 0, 0.9718, 0.25], ["Sn", "4c", 0, 0.3964, 0.25], ["Sn", "4c", 0, 0.7504, 0.25]], "relaxed_in": "r²SCAN", "starting_structure": "a guess, made by putting other elements into a known structure and scaling its cell"}, "values": {"sites": {"La": {"Vzz_1e21_V_per_m2": 2.09, "asymmetry": 0.07, "Vzz_axis": "along b", "isotope": "139La", "quadrupole_coupling_size_MHz": 10.4, "highest_NQR_line_MHz": 2.23}, "Zn1": {"Vzz_1e21_V_per_m2": -0.91, "asymmetry": 0.4, "isotope": "67Zn", "quadrupole_coupling_size_MHz": 2.67, "highest_NQR_line_MHz": 0.778}, "Zn2": {"Vzz_1e21_V_per_m2": -2.19, "asymmetry": 0.02, "isotope": "67Zn", "quadrupole_coupling_size_MHz": 6.46, "highest_NQR_line_MHz": 1.94}, "Sn1": {"Vzz_1e21_V_per_m2": 19.7, "asymmetry": 0.07}, "Sn2": {"Vzz_1e21_V_per_m2": -23.4, "asymmetry": 0.01}}}, "ground_state": {"method": "r²SCAN", "program": "dft", "energy_above_hull_meV_per_atom": 76, "magnetic_order": "none"}, "notes_on_the_results": {"notes": ["At Zn1, Zn2, Sn1 and Sn2, a coarser mesh of k-points may change the gradient by up to a quarter, or by 0.04 × 10²¹ V/m² where it is small.", "The remaining notes are on the crystal's structure and ground state.", "The crystal's relaxation moved far from the starting structure."]}, "run_times": {"this_property": ["r²SCAN single point with electric field gradients, 2 runs (10 atoms): 23 s (800 k-points) and 49 s (1,800 k-points) on 16 vCPUs (Intel Xeon)."]}}